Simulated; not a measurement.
{"material": "Ca(111) on LaScO₃(100) (orthorhombic perovskite structure)", "family": "metal films on oxides and halides", "design": {"metal": "Ca(111)", "substrate": "LaScO3(100)"}, "interface": "Ca(111) on LaScO₃(100) (orthorhombic perovskite structure)", "metal_structure": "fcc", "model": "A clean film on a clean face, at 0 K. It is strained to a common cell with at least six of its atoms to a layer, and never to a smaller one or a multiple of that, even where the two lattices match, so it usually meets the face at many different sites. The work of adhesion is the work to part them, or twice the metal's surface energy if that is less. The contact angle follows from it by the Young–Dupré equation.", "method": "r²SCAN+rVV10 with PAW at 450 eV, in the DFT code. The learned potential PET-MAD searched for the face's reconstruction and the film's placing, and DFT relaxed the lowest that it found, with the ceramic's lower half held and the film's outer layers rigid. There is no dipole correction. Each material's crystal and surface energy, and an insulator's band edges, were calculated once beforehand, and aren't among this design's timed runs.", "check_against_measurements": {"summary": "The work of adhesion was compared with published wetting, mostly read at second hand (Harding 1970, Ogino 1973, Li 1992, Gladkikh 2015, and others). Nearly all is of liquid drops, whose works were divided by 0.78, the median ratio of the liquids' measured tensions to the calculated surface energies. On 46 pairs, changes were 0.73 J/m² off, against 0.84 for predicting none, but changes of substrate alone were no better than predicting none, and Fe, Co and Ni on silica came out about 1 J/m² too low. So the least change is supported only for a change of metal. A single contact angle, fitted to all pairs, does better, at 0.60. Pairs that reacted in the laboratory were left out, though some are allowed here, such as Ti on MgO. The angle was not scored, and the height and the barrier are unchecked. Three pairs that were found later, on Y₂O₃ and BaTiO₃, were missed by 0.4 to 0.6 J/m², and leave those figures nearly as they are. Only 16 of the listed crystals were compared, so the rest are unchecked, as are films of Sb, Bi and compounds.", "properties": {"work of adhesion": {"bar": "missed, with an error in a change of 0.73 J/m² where at most 0.45 was allowed, and 73% of signs right where 80% were needed", "least_change_taken_as_resolved": "0.8 J/m²"}}, "failed": {"a work of adhesion's change between two substrates": "an error in a change of 0.68 J/m², against a bar of 0.45 and 0.60 for predicting no change"}}, "known_limit": "The work to part is the strained film's, while the metal's surface energy is the unstrained one. The contact angle, the cap on the work of adhesion and any interface energy therefore mix the two, and may be biased where the strain changes the film's area by over 5%, as it does in this cell. The size of that bias wasn't calculated.", "caution": "Some of these results are doubtful; see the notes after them.", "work_of_adhesion_J_per_m2": 1.12, "work_to_part_J_per_m2": 1.25, "work_to_part_before_sides_relax_J_per_m2": 2.03, "work_to_part_by_PET_MAD_J_per_m2": 1.1, "given_back_as_sides_relax_J_per_m2": {"film": 0.16, "ceramic": 0.63}, "contact_angle_degrees": 0, "metal_surface_energy_J_per_m2": 0.56, "ceramic_surface_energy_mean_of_both_faces_J_per_m2": 1.45, "first_layer_above_highest_ceramic_atom_angstrom": 1.66, "first_layer_to_nearest_ceramic_atom": {"Ca–O": {"least_angstrom": 2.17, "mean_angstrom": 2.47, "film_atoms": 11, "film_atoms_near_the_least": 9, "near_means_within_angstrom": 0.35}, "Ca–La": {"least_angstrom": 3.48, "mean_angstrom": 3.69, "film_atoms": 11, "film_atoms_near_the_least": 10, "near_means_within_angstrom": 0.35}, "Ca–Sc": {"least_angstrom": 3.07, "mean_angstrom": 3.63, "film_atoms": 11, "film_atoms_near_the_least": 4, "near_means_within_angstrom": 0.35}}, "in_the_top_angstrom_of_a_cell_of_the_bare_face": "4 O, 1 La and 2 Sc", "area_angstrom2": 137.2, "film_principal_strains": [-0.0048, -0.06], "angle_as_laid_between_film_shortest_in_plane_bond_and_face_shortest_repeat_degrees": 22.2, "k_mesh": [3, 2, 1], "electron_barrier_with_HSE06_edges_eV": 1.25, "ceramic_HSE06_gap_on_its_mesh_eV": 5.86, "barrier_range_over_the_middle_atoms_eV": 0.22, "barrier_definition": "The bulk's HSE06 conduction edge, lined up on the electrostatic potential at the slab's middle atoms, less the slab's r²SCAN+rVV10 Fermi level. The range is the span of those atoms' line-ups. That span is between single sites of a thin, relaxed slab, and isn't the mean's error. In 173 test designs the innermost atoms alone moved the mean by at most about 0.25 eV.", "bulk_HSE06_and_r2SCAN_edges_seconds_on_16_CPUs": 309, "crystals": ["LaScO₃ is indexed in Pnma, with a = 5.776 Å, b = 8.071 Å, c = 5.665 Å, as DFT relaxed it. It started from the Crystallography Open Database's entry 1532823, which PET-MAD relaxed first."], "structure_relaxed_by_PET_MAD": {"cell_angstrom": [[-8.071, 5.665, 0.0], [-8.071, -11.329, 0.0], [0.0, 0.0, 33.221]], "elements": ["O", "O", "O", "O", "O", "O", "La", "La", "La", "O", "O", "O", "Sc", "Sc", "Sc", "Sc", "Sc", "Sc", "O", "O", "O", "La", "La", "La", "O", "O", "O", "O", "O", "O", "O", "O", "O", "O", "O", "O", "La", "La", "La", "O", "O", "O", "Sc", "Sc", "Sc", "Sc", "Sc", "Sc", "O", "O", "O", "La", "La", "La", "O", "O", "O", "O", "O", "O", "O", "O", "O", "O", "O", "O", "La", "La", "La", "O", "O", "O", "Sc", "Sc", "Sc", "Sc", "Sc", "Sc", "O", "O", "O", "La", "La", "La", "O", "O", "O", "O", "O", "O", "O", "O", "O", "O", "O", "O", "La", "La", "La", "O", "O", "O", "Sc", "Sc", "Sc", "Sc", "Sc", "Sc", "O", "O", "O", "La", "La", "La", "O", "O", "O", "O", "O", "O", "Ca", "Ca", "Ca", "Ca", "Ca", "Ca", "Ca", "Ca", "Ca", "Ca", "Ca", "Ca", "Ca", "Ca", "Ca", "Ca", "Ca", "Ca", "Ca", "Ca", "Ca", "Ca", "Ca", "Ca", "Ca", "Ca", "Ca", "Ca", "Ca", "Ca", "Ca", "Ca", "Ca", "Ca", "Ca", "Ca", "Ca", "Ca", "Ca", "Ca", "Ca", "Ca", "Ca", "Ca"], "positions_angstrom": [[-12.227, -4.773, 5.501], [-4.155, 0.891, 5.501], [-4.155, -4.773, 5.501], [-7.952, -10.438, 5.5], [-7.952, 0.891, 5.5], [-7.952, -4.773, 5.5], [-10.09, 0.109, 6.211], [-10.09, -5.555, 6.211], [-2.018, 0.109, 6.211], [-6.054, -7.992, 6.114], [-6.054, 3.338, 6.114], [-6.054, -2.327, 6.114], [-7.97, -2.997, 6.434], [-7.97, -8.661, 6.434], [-7.97, 2.668, 6.434], [-12.209, -2.997, 6.433], [-4.138, 2.668, 6.433], [-4.138, -2.997, 6.433], [-10.09, -3.208, 6.499], [-10.09, -8.872, 6.499], [-10.09, 2.457, 6.499], [-14.126, -5.694, 6.536], [-6.055, -0.03, 6.536], [-6.055, -5.694, 6.536], [-11.725, -1.199, 7.526], [-11.725, -6.863, 7.526], [-3.653, -1.199, 7.526], [-8.454, -1.199, 7.526], [-8.454, -6.863, 7.526], [-8.454, 4.466, 7.526], [-12.518, -3.946, 8.154], [-4.447, 1.719, 8.154], [-4.447, -3.946, 8.154], [-7.659, -9.612, 8.153], [-7.659, 1.718, 8.153], [-7.659, -3.947, 8.153], [-10.09, -2.731, 8.971], [-10.09, -8.396, 8.971], [-2.019, -2.731, 8.971], [-6.054, -6.23, 9.076], [-14.125, -6.23, 9.076], [-6.054, -0.566, 9.076], [-8.049, -5.694, 9.234], [-8.049, 5.636, 9.234], [-8.049, -0.029, 9.234], [-12.13, -5.694, 9.233], [-4.059, -0.029, 9.233], [-4.059, -5.694, 9.233], [-10.09, -5.135, 9.326], [-2.018, 0.529, 9.326], [-10.09, 0.529, 9.326], [-14.125, -2.891, 9.602], [-6.054, 2.774, 9.602], [-6.054, -2.891, 9.602], [-11.69, -1.675, 10.446], [-11.69, -7.339, 10.446], [-3.618, -1.675, 10.446], [-8.489, -1.675, 10.446], [-8.489, -7.339, 10.446], [-8.489, 3.99, 10.446], [-12.516, -4.527, 11.003], [-4.428, 1.13, 11.029], [-4.418, -4.514, 11.015], [-7.661, -10.197, 11.022], [-7.682, 1.142, 11.025], [-7.694, -4.526, 11.018], [-10.089, -0.038, 11.817], [-10.082, -5.716, 11.811], [-2.014, -0.076, 11.844], [-6.059, -7.993, 12.144], [-6.041, 3.324, 12.169], [-6.064, -2.327, 12.135], [-8.127, -2.824, 12.146], [-8.12, -8.503, 12.148], [-8.116, 2.83, 12.145], [-12.057, -2.821, 12.13], [-3.977, 2.804, 12.148], [-4.003, -2.827, 12.168], [-10.093, -3.402, 12.34], [-10.084, -9.091, 12.366], [-10.093, 2.304, 12.367], [-14.126, -5.571, 12.391], [-6.074, 0.051, 12.401], [-6.03, -5.577, 12.373], [-11.66, -1.118, 13.333], [-11.65, -6.868, 13.416], [-3.596, -1.156, 13.393], [-8.538, -1.098, 13.354], [-8.565, -6.853, 13.38], [-8.424, 4.5, 13.393], [-12.452, -4.028, 13.835], [-4.315, 1.714, 13.953], [-4.365, -3.969, 13.94], [-7.752, -9.648, 13.91], [-7.822, 1.709, 13.964], [-7.74, -3.991, 13.888], [-10.084, -2.758, 14.789], [-10.074, -8.51, 14.839], [-10.082, 2.948, 14.79], [-6.078, -6.103, 14.774], [-14.076, -6.011, 15.036], [-6.071, -0.406, 14.802], [-8.122, -5.722, 15.01], [-8.077, 5.681, 15.087], [-8.157, -0.006, 15.144], [-11.986, -5.679, 15.002], [-4.003, -0.003, 15.11], [-12.086, -0.034, 15.087], [-10.07, -5.066, 15.384], [-1.98, 0.437, 15.341], [-10.178, 0.678, 15.643], [-5.985, -8.43, 14.98], [-6.079, 2.936, 14.924], [-6.124, -2.74, 15.03], [-11.954, -1.901, 15.993], [-11.862, -7.122, 16.522], [-3.647, -1.639, 16.346], [-8.273, -1.838, 16.012], [-8.531, -7.318, 16.29], [-8.213, 3.917, 16.374], [-13.898, -5.907, 17.606], [-17.897, -6.212, 17.59], [-18.828, -10.3, 17.98], [-12.179, -2.471, 18.12], [-20.076, -3.114, 18.127], [-21.021, -7.02, 18.23], [-22.468, -10.719, 18.29], [-16.023, -2.906, 18.077], [-15.662, -8.959, 18.145], [-24.553, -7.6, 18.2], [-18.159, -0.157, 17.595], [-12.339, -4.65, 21.176], [-16.016, -5.161, 21.128], [-17.596, -8.602, 21.285], [-18.943, -12.248, 21.302], [-18.145, -1.984, 21.292], [-19.665, -5.496, 21.322], [-21.198, -9.138, 21.351], [-14.488, -1.521, 21.367], [-21.894, -2.447, 21.361], [-23.365, -5.983, 21.302], [-24.854, -9.733, 21.258], [-10.766, -3.066, 24.518], [-14.435, -3.581, 24.518], [-15.902, -7.186, 24.518], [-17.37, -10.79, 24.518], [-16.636, -0.491, 24.518], [-18.104, -4.096, 24.518], [-19.571, -7.7, 24.518], [-21.039, -11.305, 24.518], [-20.305, -1.006, 24.518], [-21.773, -4.611, 24.518], [-23.24, -8.215, 24.518], [-14.19, -5.812, 27.722], [-17.859, -6.327, 27.722], [-19.327, -9.932, 27.722], [-12.723, -2.208, 27.722], [-20.06, -3.238, 27.722], [-21.528, -6.842, 27.722], [-22.996, -10.447, 27.722], [-16.392, -2.723, 27.722], [-15.658, -9.417, 27.722], [-25.197, -7.357, 27.722], [-18.593, 0.367, 27.722]]}, "structure_relaxed_by_DFT": {"cell_angstrom": [[-8.071, 5.665, 0.0], [-8.071, -11.329, 0.0], [0.0, 0.0, 33.221]], "elements": ["O", "O", "O", "O", "O", "O", "La", "La", "La", "O", "O", "O", "Sc", "Sc", "Sc", "Sc", "Sc", "Sc", "O", "O", "O", "La", "La", "La", "O", "O", "O", "O", "O", "O", "O", "O", "O", "O", "O", "O", "La", "La", "La", "O", "O", "O", "Sc", "Sc", "Sc", "Sc", "Sc", "Sc", "O", "O", "O", "La", "La", "La", "O", "O", "O", "O", "O", "O", "O", "O", "O", "O", "O", "O", "La", "La", "La", "O", "O", "O", "Sc", "Sc", "Sc", "Sc", "Sc", "Sc", "O", "O", "O", "La", "La", "La", "O", "O", "O", "O", "O", "O", "O", "O", "O", "O", "O", "O", "La", "La", "La", "O", "O", "O", "Sc", "Sc", "Sc", "Sc", "Sc", "Sc", "O", "O", "O", "La", "La", "La", "O", "O", "O", "O", "O", "O", "Ca", "Ca", "Ca", "Ca", "Ca", "Ca", "Ca", "Ca", "Ca", "Ca", "Ca", "Ca", "Ca", "Ca", "Ca", "Ca", "Ca", "Ca", "Ca", "Ca", "Ca", "Ca", "Ca", "Ca", "Ca", "Ca", "Ca", "Ca", "Ca", "Ca", "Ca", "Ca", "Ca", "Ca", "Ca", "Ca", "Ca", "Ca", "Ca", "Ca", "Ca", "Ca", "Ca", "Ca"], "positions_angstrom": [[-12.227, -4.773, 5.501], [-4.155, 0.891, 5.501], [-4.155, -4.773, 5.501], [-7.952, -10.438, 5.5], [-7.952, 0.891, 5.5], [-7.952, -4.773, 5.5], [-10.09, 0.109, 6.211], [-10.09, -5.555, 6.211], [-2.018, 0.109, 6.211], [-6.054, -7.992, 6.114], [-6.054, 3.338, 6.114], [-6.054, -2.327, 6.114], [-7.97, -2.997, 6.434], [-7.97, -8.661, 6.434], [-7.97, 2.668, 6.434], [-12.209, -2.997, 6.433], [-4.138, 2.668, 6.433], [-4.138, -2.997, 6.433], [-10.09, -3.208, 6.499], [-10.09, -8.872, 6.499], [-10.09, 2.457, 6.499], [-14.126, -5.694, 6.536], [-6.055, -0.03, 6.536], [-6.055, -5.694, 6.536], [-11.725, -1.199, 7.526], [-11.725, -6.863, 7.526], [-3.653, -1.199, 7.526], [-8.454, -1.199, 7.526], [-8.454, -6.863, 7.526], [-8.454, 4.466, 7.526], [-12.518, -3.946, 8.154], [-4.447, 1.719, 8.154], [-4.447, -3.946, 8.154], [-7.659, -9.612, 8.153], [-7.659, 1.718, 8.153], [-7.659, -3.947, 8.153], [-10.09, -2.731, 8.971], [-10.09, -8.396, 8.971], [-2.019, -2.731, 8.971], [-6.054, -6.23, 9.076], [-14.125, -6.23, 9.076], [-6.054, -0.566, 9.076], [-8.049, -5.694, 9.234], [-8.049, 5.636, 9.234], [-8.049, -0.029, 9.234], [-12.13, -5.694, 9.233], [-4.059, -0.029, 9.233], [-4.059, -5.694, 9.233], [-10.09, -5.135, 9.326], [-2.018, 0.529, 9.326], [-10.09, 0.529, 9.326], [-14.125, -2.891, 9.602], [-6.054, 2.774, 9.602], [-6.054, -2.891, 9.602], [-11.69, -1.675, 10.446], [-11.69, -7.339, 10.446], [-3.618, -1.675, 10.446], [-8.489, -1.675, 10.446], [-8.489, -7.339, 10.446], [-8.489, 3.99, 10.446], [-12.513, -4.523, 10.98], [-4.439, 1.138, 10.984], [-4.433, -4.518, 10.98], [-7.65, -10.194, 10.982], [-7.679, 1.146, 10.98], [-7.683, -4.517, 10.98], [-10.089, -0.053, 11.835], [-10.089, -5.733, 11.861], [-2.015, -0.077, 11.874], [-6.051, -7.968, 12.02], [-6.049, 3.348, 12.066], [-6.063, -2.315, 12.033], [-8.113, -2.836, 12.172], [-8.094, -8.518, 12.17], [-8.094, 2.814, 12.167], [-12.079, -2.833, 12.164], [-3.995, 2.803, 12.163], [-4.02, -2.846, 12.177], [-10.094, -3.403, 12.325], [-10.082, -9.077, 12.337], [-10.09, 2.292, 12.347], [-14.109, -5.585, 12.425], [-6.074, 0.043, 12.415], [-6.058, -5.6, 12.405], [-11.666, -1.117, 13.304], [-11.723, -6.823, 13.324], [-3.615, -1.15, 13.327], [-8.523, -1.099, 13.31], [-8.513, -6.838, 13.33], [-8.421, 4.511, 13.322], [-12.492, -4.014, 13.844], [-4.384, 1.693, 13.895], [-4.4, -3.974, 13.906], [-7.665, -9.681, 13.853], [-7.747, 1.696, 13.923], [-7.691, -4.008, 13.863], [-10.094, -2.814, 14.837], [-10.075, -8.531, 14.887], [-10.107, 2.911, 14.817], [-6.064, -6.171, 14.785], [-14.091, -6.05, 15.053], [-6.067, -0.477, 14.765], [-8.099, -5.75, 15.028], [-8.093, 5.631, 15.022], [-8.14, -0.032, 15.111], [-12.008, -5.709, 15.02], [-4.027, -0.033, 15.06], [-12.095, -0.071, 15.044], [-10.065, -5.144, 15.228], [-1.993, 0.439, 15.175], [-10.144, 0.638, 15.521], [-6.008, -8.528, 15.183], [-6.043, 2.883, 15.074], [-6.118, -2.814, 15.15], [-11.868, -1.797, 16.074], [-11.732, -7.304, 16.324], [-3.628, -1.613, 16.267], [-8.298, -1.809, 16.011], [-8.492, -7.308, 16.287], [-8.334, 3.921, 16.279], [-14.011, -5.766, 17.667], [-17.907, -6.073, 17.517], [-18.796, -10.486, 17.88], [-12.119, -2.572, 18.132], [-20.13, -3.06, 18.121], [-20.893, -7.154, 18.212], [-22.466, -10.798, 18.328], [-16.11, -2.814, 18.156], [-15.757, -8.827, 18.121], [-24.505, -7.75, 18.164], [-18.197, -0.14, 17.534], [-12.365, -4.631, 21.203], [-16.05, -5.117, 21.162], [-17.656, -8.577, 21.231], [-18.943, -12.24, 21.299], [-18.189, -1.951, 21.296], [-19.678, -5.461, 21.311], [-21.234, -9.133, 21.363], [-14.496, -1.522, 21.384], [-21.945, -2.4, 21.344], [-23.367, -5.961, 21.215], [-24.882, -9.759, 21.22], [-10.759, -3.051, 24.503], [-14.428, -3.566, 24.503], [-15.896, -7.171, 24.503], [-17.363, -10.775, 24.503], [-16.629, -0.476, 24.503], [-18.097, -4.081, 24.503], [-19.564, -7.686, 24.503], [-21.032, -11.29, 24.503], [-20.298, -0.991, 24.503], [-21.766, -4.596, 24.503], [-23.233, -8.201, 24.503], [-14.183, -5.798, 27.707], [-17.852, -6.312, 27.707], [-19.32, -9.917, 27.707], [-12.716, -2.193, 27.707], [-20.054, -3.223, 27.707], [-21.521, -6.828, 27.707], [-22.988, -10.432, 27.707], [-16.385, -2.708, 27.707], [-15.651, -9.402, 27.707], [-25.19, -7.342, 27.707], [-18.586, 0.382, 27.707]]}, "work_of_adhesion_is_capped": "The calculated work to part is larger than the metal's own work of cohesion, so the work of adhesion is the latter. The work to part is the interface's, and a margin of under about 0.1 J/m² doesn't settle which would break first.", "notes_on_the_results": {"warnings": ["The ceramic's top, from which the height is taken, is at its highest O, and 0.40 Å above the bare face's. Of the atoms in its outer 1 Å, 7 of 10 O have risen by 0.15 to 0.41 Å, 1 of 6 Sc has risen by 0.13 Å, 1 of 10 O has sunk by 0.13 Å and 1 of 3 La has sunk by 0.14 Å. The rest have kept their heights within 0.1 Å."]}, "run_times": ["search of a film's placings with PET-MAD (164 atoms): 113 s on 16 vCPUs (AMD EPYC).", "r²SCAN+rVV10 relaxation of a slab, 5 runs (44 to 164 atoms): 19 to 3,724 s each on 16 vCPUs (AMD EPYC, Intel Xeon).", "r²SCAN+rVV10 levels of a slab (164 atoms): 172 s on 16 vCPUs (AMD EPYC)."]}